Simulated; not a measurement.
{"formula": "BaCa2Zn3", "space_group": "P4/mmm", "property": "Bader charges", "method": {"name": "r²SCAN, with Bader's analysis of the density", "program": "our DFT code", "known_error": "In our tests on over 100 crystals, our DFT code's and VASP's mean charges of an element differed by 0.01 e in the median, and by about 0.3 e at most, in perchlorates, where our DFT code's match a calculation with all the electrons."}, "notes": ["Sites are numbered by element in the order of the structure's list, and are given only where an element's atoms differ by 0.05 e or more.", "A Bader charge is not an oxidation state: in a salt it's usually smaller, and in an alloy it also counts how the atoms share the space.", "Our own script averages the atoms' charges, and gives any maximum of the density on a bond between two like atoms of a non-metal or metalloid to those atoms.", "Electrons between the atoms, as in an electride, count as an atom's unless the density has a maximum there."], "structure": {"cell": {"a": 3.804, "c": 11.253}, "sites": [["Ba", "1a", 0, 0, 0], ["Ca", "2g", 0, 0, 0.3442], ["Zn", "1d", 0.5, 0.5, 0.5], ["Zn", "2h", 0.5, 0.5, 0.2046]], "relaxed_in": "r²SCAN", "starting_structure": "a calculated one from the Alexandria database"}, "values": {"mean_charges_e": {"Ba": 1.01, "Ca": 1.29, "Zn": -1.2}, "charges_of_unlike_sites_e": {"Zn1": -1.27, "Zn2": -1.16}, "mean_basin_volumes_Å3": {"Ba": 30.2, "Ca": 15.6, "Zn": 33.8}}, "ground_state": {"method": "r²SCAN", "program": "our DFT code", "energy_above_hull_meV_per_atom": 53, "magnetic_order": "none"}, "run_times": {"this_property": ["Our DFT code, r²SCAN single point with Bader charges (6 atoms, 486 k-points): 17 s on 4 vCPUs (AMD EPYC)."]}}